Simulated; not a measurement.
{"material": "amorphous Nb₆₁Zr₃₉ oxide", "family": "optical oxide films and glasses", "design": {"base": "Nb", "second": "Zr", "second_percent": 39, "third": null, "third_percent": 0, "fourth": null, "fourth_percent": 0}, "nominal_atomic_percent": {"Nb": 18.46, "O": 69.74, "Zr": 11.8}, "method": "One cell of this glass, which learned potentials quenched from the melt and DFT then relaxed. One cell's values scatter about the glass's. Springs kept the hot anions from pairing. So fast a quench leaves more disorder than a real glass has, and the composition may really crystallise or unmix. VASP then calculated the cells in r²SCAN+rVV10 at one k-point, without spin. A cell counts as relaxed if no force is over 0.15 eV/Å. A learned potential proposes how the ions follow a strain or a field, and directions in which it slides are pinned. That can leave one cell's modulus a fifth too high. The moduli are Voigt's averages, an upper bound. Neighbours are counted within 1.32 times the cation's usual distance to its three nearest anions, and their means are over the cations. The mean bond length averages each kind of bond's median. The formation energy is from the elements' crystals and molecules, whose runs had their own cutoff and k-meshes, with no correction. The electrons' responses are plain r²SCAN's. The spectrum is of independent electrons on a finer mesh, with the empty bands raised by HSE06's shift. Tauc's line is fitted where α is 30,000 to 200,000 per cm, and no gap is given where it ends well below the cells' lowest transitions. The index is at 633 nm, from ε∞ in a finite field, with that spectrum's dispersion.", "check_against_measurements": {"summary": "Against measurements on dense films and bulk glasses of oxides and oxynitrides, this method's mean error, and its root-mean-square error in a change, were: density 1% low and 5% (45 cases); Young's modulus 18% low and 21% (29 cases); index 1% high and 3% (34 cases); dielectric constant κ 3% low and 37% (76 cases); Tauc gap 13% low and 23% (31 cases, and 1 with no value). Over amorphous materials of all sorts, they were 1% high and 2% for 50 bond lengths, and 1% high and 13% for 53 coordination numbers. No formation energy or thermal conductivity was compared.", "properties": {"density": {"bar": "met", "least_change_taken_as_resolved": "12%"}, "Young's modulus": {"bar": "missed, with an error in a change of 21% (23% among films), against a bar of 11% and 64% for predicting no change", "least_change_taken_as_resolved": "26%"}, "refractive index": {"bar": "missed, with an error in a change of 4.1% among films, against a bar of 3.5% and 19% for predicting no change", "least_change_taken_as_resolved": "7%"}, "dielectric constant κ": {"bar": "missed, with an error in a change of 37% (45% among films), against a bar of 15% and 90% for predicting no change", "least_change_taken_as_resolved": "57%"}, "Tauc gap": {"bar": "missed, with an error in a change of 23%, against a bar of 9% and 39% for predicting no change", "least_change_taken_as_resolved": "26%"}, "mean bond length": {"bar": "missed, with an error in a change of 2.7% among films, against a bar of 2% and 22% for predicting no change", "least_change_taken_as_resolved": "4%"}, "mean coordination number": {"bar": "missed, with an error in a change of 13% (15% among films), against a bar of 10% and 69% for predicting no change", "least_change_taken_as_resolved": "17%"}}}, "known_limit": "In the comparison with measurements, five of nine films with much La or Zr had a calculated κ of 1.6 to 1.8 times the measured one, though two of LaLuO₃ had a third too little. So a rise in κ that comes from adding either may not be real.", "atoms_in_the_cell": {"Nb": 18, "O": 69, "Zr": 12}, "density_g_per_cm3": 4.807, "youngs_modulus_gpa": 82.293, "mean_coordination": 5.8, "mean_bond_length_angstrom": 2.04, "formation_energy_ev_per_atom": -3.137, "bulk_modulus_gpa": 47.563, "shear_modulus_gpa": 33.959, "failures": [], "structure_from_the_learned_potential": {"cubic_cell_side_angstrom": 11.004, "positions_angstrom": {"Nb": [[6.796, 9.769, 7.215], [8.01, 3.317, 7.676], [6.19, 7.753, 4.722], [0.379, 6.489, 4.647], [8.561, 5.187, 10.693], [8.379, 6.822, 6.578], [8.807, 5.86, 2.881], [0.924, 6.537, 7.985], [2.939, 1.863, 2.841], [10.03, 0.583, 8.006], [9.953, 0.161, 2.844], [3.56, 1.126, 7.104], [7.27, 1.711, 10.515], [6.287, 3.256, 2.076], [0.678, 8.47, 1.214], [5.693, 6.618, 0.698], [9.471, 8.531, 9.044], [1.281, 9.891, 5.51]], "O": [[0.265, 8.326, 4.925], [2.119, 0.738, 6.106], [0.811, 5.653, 6.232], [4.023, 5.611, 10.498], [8.627, 9.998, 7.937], [2.757, 6.757, 7.922], [0.872, 5.139, 9.117], [1.84, 8.788, 2.513], [5.515, 5.121, 2.019], [6.072, 10.227, 8.842], [4.026, 10.006, 1.101], [0.348, 10.875, 3.954], [8.298, 10.323, 3.095], [10.622, 5.043, 3.435], [7.747, 6.507, 1.143], [7.706, 7.789, 8.119], [7.454, 7.415, 3.331], [5.77, 7.591, 10.025], [9.32, 6.523, 9.788], [0.621, 3.417, 0.161], [7.135, 0.203, 6.046], [7.843, 2.748, 1.008], [9.651, 4.858, 1.255], [3.972, 4.852, 4.877], [9.275, 6.43, 4.796], [10.112, 7.387, 7.303], [4.746, 10.821, 6.65], [4.231, 3.187, 2.686], [1.635, 9.117, 7.188], [8.671, 8.873, 10.672], [10.042, 1.948, 2.36], [1.219, 6.833, 0.542], [5.635, 9.608, 4.103], [10.22, 10.013, 1.413], [9.214, 2.142, 7.029], [5.192, 5.266, 7.995], [10.714, 10.916, 6.484], [5.401, 8.299, 6.778], [6.434, 1.884, 3.306], [6.573, 5.092, 10.512], [1.416, 9.737, 0.06], [2.147, 4.59, 1.841], [8.593, 5.057, 7.275], [3.724, 8.84, 9.397], [6.652, 6.174, 5.709], [8.661, 1.058, 9.559], [6.592, 0.182, 0.259], [5.471, 2.758, 0.327], [4.533, 7.287, 3.965], [2.982, 3.301, 10.132], [0.474, 7.888, 9.297], [1.487, 2.655, 3.633], [6.491, 2.614, 8.893], [2.776, 0.536, 8.922], [6.265, 8.538, 1.248], [6.807, 3.338, 6.248], [2.828, 9.432, 4.704], [8.709, 3.728, 9.546], [3.874, 0.36, 3.446], [7.679, 4.436, 3.074], [4.463, 2.093, 5.497], [0.328, 1.646, 8.849], [10.706, 10.109, 9.124], [4.094, 7.163, 1.598], [1.933, 6.405, 3.734], [4.001, 2.946, 7.825], [9.95, 7.576, 2.172], [7.731, 8.561, 5.736], [2.119, 1.385, 1.245]], "Zr": [[5.325, 9.605, 10.712], [0.253, 3.566, 2.162], [3.646, 5.47, 3.046], [4.887, 3.906, 9.627], [4.667, 7.262, 8.328], [4.946, 4.02, 6.303], [8.297, 8.75, 1.707], [1.894, 9.592, 9.129], [2.025, 5.085, 10.884], [3.884, 9.124, 2.892], [5.675, 0.604, 4.713], [1.666, 1.866, 10.311]]}}, "structure_relaxed_by_dft": {"cubic_cell_side_angstrom": 11.017, "positions_angstrom": {"Nb": [[6.796, 9.778, 7.229], [8.016, 3.32, 7.689], [6.198, 7.771, 4.724], [0.382, 6.505, 4.629], [8.564, 5.18, 10.715], [8.378, 6.833, 6.578], [8.815, 5.862, 2.89], [0.92, 6.581, 7.997], [2.941, 1.86, 2.867], [10.038, 0.58, 8.013], [9.988, 0.164, 2.842], [3.563, 1.128, 7.121], [7.294, 1.73, 10.526], [6.29, 3.261, 2.079], [0.686, 8.472, 1.183], [5.702, 6.629, 0.704], [9.471, 8.536, 9.052], [1.246, 9.883, 5.527]], "O": [[0.223, 8.345, 4.889], [2.128, 0.706, 6.126], [0.829, 5.718, 6.234], [4.041, 5.618, 10.511], [8.649, 10.002, 7.933], [2.763, 6.779, 8.005], [0.863, 5.168, 9.117], [1.846, 8.791, 2.483], [5.523, 5.128, 2.014], [6.107, 10.245, 8.861], [4.045, 10.029, 1.132], [0.388, 10.889, 3.94], [8.323, 10.337, 3.087], [10.634, 5.056, 3.439], [7.766, 6.506, 1.151], [7.684, 7.803, 8.119], [7.475, 7.419, 3.334], [5.769, 7.607, 10.046], [9.29, 6.521, 9.784], [0.622, 3.425, 0.14], [7.151, 0.198, 6.052], [7.857, 2.772, 1.019], [9.668, 4.862, 1.261], [3.994, 4.875, 4.865], [9.282, 6.428, 4.815], [10.105, 7.4, 7.329], [4.76, 10.836, 6.676], [4.234, 3.189, 2.688], [1.556, 9.036, 7.202], [8.69, 8.874, 10.688], [10.103, 1.935, 2.314], [1.243, 6.827, 0.542], [5.648, 9.618, 4.126], [10.249, 10.019, 1.416], [9.23, 2.151, 7.049], [5.199, 5.271, 8.004], [10.729, 10.927, 6.48], [5.41, 8.312, 6.778], [6.431, 1.888, 3.309], [6.581, 5.095, 10.53], [1.436, 9.758, 0.04], [2.152, 4.592, 1.819], [8.572, 5.069, 7.306], [3.748, 8.891, 9.394], [6.653, 6.18, 5.711], [8.678, 1.052, 9.573], [6.594, 0.206, 0.26], [5.482, 2.763, 0.331], [4.549, 7.301, 3.957], [2.99, 3.296, 10.135], [0.444, 7.894, 9.357], [1.499, 2.683, 3.644], [6.494, 2.61, 8.902], [2.788, 0.542, 8.937], [6.285, 8.543, 1.246], [6.806, 3.319, 6.26], [2.805, 9.419, 4.728], [8.692, 3.708, 9.572], [3.871, 0.351, 3.49], [7.673, 4.45, 3.09], [4.446, 2.101, 5.505], [0.329, 1.623, 8.869], [10.717, 10.116, 9.122], [4.102, 7.173, 1.59], [1.94, 6.426, 3.714], [4.016, 2.949, 7.834], [9.972, 7.575, 2.166], [7.744, 8.565, 5.734], [2.138, 1.391, 1.259]], "Zr": [[5.329, 9.633, 10.74], [0.264, 3.585, 2.15], [3.647, 5.478, 3.031], [4.895, 3.905, 9.642], [4.685, 7.269, 8.345], [4.954, 4.032, 6.303], [8.316, 8.76, 1.715], [1.896, 9.606, 9.122], [2.028, 5.088, 10.866], [3.872, 9.146, 2.925], [5.678, 0.608, 4.733], [1.673, 1.859, 10.336]]}}, "run_times": ["melt and quench on the learned potential PET-MAD-S 1.6 (with VASP's single points, to correct its pressure), 6 runs (96 to 99 atoms): 4,766 to 8,952 s each on 4 vCPUs (AMD EPYC).", "r²SCAN+rVV10 relaxation in VASP, 6 runs (96 to 99 atoms): 384 to 1,068 s each on 16 vCPUs (AMD EPYC, Intel Xeon).", "r²SCAN response to a field in VASP, 4 runs (96 to 99 atoms): 1,872 to 4,065 s each on 16 vCPUs (AMD EPYC, Intel Xeon).", "r²SCAN+rVV10 force constants in VASP, 4 runs (96 to 99 atoms): 506 to 781 s each on 16 vCPUs (AMD EPYC).", "r²SCAN+rVV10 elastic constants in VASP, 6 runs (96 to 99 atoms): 842 to 1,582 s each on 16 vCPUs (AMD EPYC, Intel Xeon).", "HSE06 levels in VASP, 4 runs (96 to 99 atoms): 172 to 294 s each on 16 vCPUs (AMD EPYC, Intel Xeon).", "r²SCAN optical spectrum in VASP, 4 runs (96 to 99 atoms): 687 to 1,257 s each on 16 vCPUs (AMD EPYC, Intel Xeon)."]}